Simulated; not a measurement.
{"property": "XPS core-level shifts at a defect", "host": "crystalline InGaZnO₄, with Ga and Zn ordered in rows", "formula": "InGaZnO4", "space_group": "P2/m", "defect": "Nb on a site of Ga", "symbol": "Nb_Ga(+2)", "charge": 2, "series": ["Core-level shifts of the host's atoms around a guest on a site of Ga in crystalline InGaZnO₄, with Ga and Zn ordered in rows"], "method": "Every value is calculated by DFT, and not measured, in the plane-wave PAW program VASP 6.6.1. The cell has 168 sites, on a lattice from r²SCAN in our DFT code, with one mean-value k-point, a cutoff of 410 eV, a finer grid for the density than usual and the PAW files Ga_d_GW, In_d, Nb_sv, O and Zn. The start is the lowest state of this charge in an earlier search of many sites, shapes and spins, in r²SCAN and HSE06. Its relaxation is in the meta-GGA r²SCAN, as a closed shell. That state's bonds, charges and core levels are used to choose at most three atoms, within 5.5 Å of the defect. On that structure, r²SCAN, the screened hybrid HSE06 and the GGA PBEsol give each one's binding energy as the difference of two total energies (ΔSCF), without and with a whole core hole. Its electron leaves the cell, the valence electrons relax, and the atoms and the other core electrons are held. The hole has no spin, and there is no spin–orbit coupling. Such an energy holds a constant of the PAW file, so only its shift is given, from a reference in the same supercell. Our own code aligns each cell with the perfect one by its far atoms' core levels, and takes out the potential of a charged defect's images, as Kumagai and Oba's point charges (Phys. Rev. B 89, 195205) in the crystal's calculated static permittivity. Bader charges are from critic2, with the smooth valence density summed in the whole density's basins, so they can differ from all-electron ones. The warm-ups start from neutral atoms' density, which in a charged cell draws a harmless warning from VASP's mixer (BRMIX).", "definitions": "A positive shift is to a higher binding energy. It's that between two peaks of one sample, with one Fermi level, in the limit of few defects. A defect that moves the Fermi level also moves all the peaks together, which isn't counted. A charged defect's own potential is counted, with no screening by free carriers or by a nearby defect of the other sign. The initial-state part is from the Kohn–Sham core level in the ground state, and the screening part is the rest, which is negative where the electrons screen the hole better than at the reference. The final state is the one that an SCF with a closed shell reached, and there are no satellites, widths or intensities. Few atoms lie beside a dilute defect, so a shift doesn't show that its peak could be seen. A small v is a vacancy.", "lab_check": "This method missed its lab check, whose mark was a mean miss of 25%. On 36 shifts of a host's atom with one or two known bonds changed, r²SCAN's mean miss was 0.63 eV, or 56% of the measured shifts' mean size (59% in HSE06 and 52% in PBEsol). Of the 34 that were measured at 0.3 eV or more, it gave 33 the right sign and 1 almost no shift, but it gave the smaller shift of Si–H in silicon the wrong sign. All are lines of O, C, Si, Ge or As, so no metal's line was checked, and none was measured at a lone defect in a bulk crystal. They are of the same bond at a surface, at an interface or in a film, where its strain, screening and charge differ. Our shift was too large in 13 of the 14 where our defect was charged (mostly O–H), and too small in 15 of the 22 where it was neutral. On 6 shifts between two forms of a guest, mostly in heavily doped or implanted samples, r²SCAN's mean miss was 2.55 eV (89%), with every sign right. Most of that miss is from two shifts in SiO₂ between forms of opposite charge, which it made about 2.5 times too large.", "known_error": "In our tests in r²SCAN, a cell about twice as large moved 35 shifts at 16 charged defects by a mean 0.02 eV (1.5% of their mean size) and at most 0.08, and 12 shifts at 6 neutral ones by a mean 0.04 eV (6%) and at most 0.15, at a deep defect in silicon. A cutoff of 600 eV with harder PAW files for the light elements moved 20 shifts by a mean 0.01 eV (0.7%). Like atoms' core levels in the perfect cells differ by up to 0.04 eV, and mostly by under 0.01, so a shift of under 0.1 eV means little. Searching 47 defects again, with three times the random moves, found a state that was over 0.1 eV lower at 5 of their 154 stable charges (3%), all in oxides.", "notes": ["Nb's own line isn't given, as this defect is the reference for Nb's other forms in this crystal."], "lines": [{"line": "O 1s", "atom": "O2", "which": "the O whose bonds the defect changes most, or one of several such, which is on or near a site of its own, 1.8 Å from the nearest part of the defect", "neighbours_in_r²SCAN": "1 Nb at 1.84 Å and 2 Zn at 2.04 Å", "Bader_charge_in_r²SCAN_e": -1.18, "against": "the line of O on the same kind of site in the perfect crystal", "shift_eV": {"r²SCAN": 1.39, "HSE06": 1.46, "PBEsol": 1.28}, "shift_from_the_mean_line_of_all_its_sites_eV": {"r²SCAN": 1.46, "HSE06": 1.52, "PBEsol": 1.37}, "agreement_between_methods": "The three methods agree on the sign. They span 0.18 eV, or 13% of their mean size.", "parts_in_r²SCAN_eV": {"initial_state": 1.61, "screening": -0.22}, "alignment_and_images_included_in_r²SCAN_eV": 0.61, "reference_sites_in_r²SCAN": [{"is_this_atom's": true, "share": 0.25, "neighbours": "2 Ga at 1.88 to 2.15 Å and 2 Zn at 1.97 to 1.98 Å", "Bader_charge_e": -1.3, "shift_from_the_mean_eV": 0.07}, {"share": 0.25, "neighbours": "2 Ga at 1.89 to 1.90 Å and 2 Zn at 1.99 to 2.34 Å", "Bader_charge_e": -1.3, "shift_from_the_mean_eV": 0.27}, {"share": 0.25, "neighbours": "1 Zn at 1.98 Å and 3 In at 2.15 to 2.17 Å", "Bader_charge_e": -1.28, "shift_from_the_mean_eV": -0.24}, {"share": 0.25, "neighbours": "1 Ga at 1.94 Å and 3 In at 2.21 to 2.23 Å", "Bader_charge_e": -1.3, "shift_from_the_mean_eV": -0.1}]}, {"line": "Zn 2p", "atom": "Zn8", "which": "of the Zn at and around the defect, the one with the largest initial-state shift, which is on or near a site of its own, 3.3 Å from the nearest part of the defect", "neighbours_in_r²SCAN": "4 O at 1.93 to 2.05 Å", "Bader_charge_in_r²SCAN_e": 1.32, "against": "the line of Zn in the perfect crystal", "shift_eV": {"r²SCAN": 0.88, "HSE06": 0.91, "PBEsol": 0.84}, "agreement_between_methods": "The three methods agree on the sign. They span 0.07 eV, or 8% of their mean size.", "parts_in_r²SCAN_eV": {"initial_state": 0.93, "screening": -0.05}, "alignment_and_images_included_in_r²SCAN_eV": 0.6, "reference_sites_in_r²SCAN": [{"neighbours": "5 O at 1.97 to 2.34 Å", "Bader_charge_e": 1.33}]}, {"line": "Ga 2p", "atom": "Ga7", "which": "of the Ga at and around the defect, the one with the largest initial-state shift, which is on or near a site of its own, 3.3 Å from the nearest part of the defect", "neighbours_in_r²SCAN": "4 O at 1.85 to 1.90 Å", "Bader_charge_in_r²SCAN_e": 1.9, "against": "the line of Ga in the perfect crystal", "shift_eV": {"r²SCAN": 0.9, "HSE06": 0.92, "PBEsol": 0.85}, "agreement_between_methods": "The three methods agree on the sign. They span 0.07 eV, or 8% of their mean size.", "parts_in_r²SCAN_eV": {"initial_state": 0.92, "screening": -0.02}, "alignment_and_images_included_in_r²SCAN_eV": 0.6, "reference_sites_in_r²SCAN": [{"neighbours": "5 O at 1.88 to 2.15 Å", "Bader_charge_e": 1.93}]}], "structure_in_r²SCAN": {"shape": "One Nb lies on a 5-fold site of Ga, with 5 O at 1.84 to 2.17 Å.", "largest_force_eV_per_Å": 0.03, "triplet_above_the_closed_shell_at_this_structure_and_k_point_eV": 2.59, "nearest_and_most_shifted_atoms": {"columns": "atom, x, y and z (Å from the defect's middle), Bader charge (e), and initial-state shift (eV; Ga 2p, In 3d, O 1s and Zn 2p) from its own site in the perfect crystal, or for one of the defect's own atoms from its reference", "rows": ["Nb1 0.000 0.000 0.000 +2.73 –", "O2 1.587 0.921 -0.124 -1.18 +1.61", "O3 -1.607 0.978 -0.191 -1.22 +1.55", "O4 0.042 -1.882 -0.186 -1.22 +1.54", "O5 -0.039 -0.023 1.916 -1.25 +1.29", "O6 0.061 0.034 -2.168 -1.32 +1.30", "Ga7 1.635 0.945 -2.718 +1.90 +0.92", "Zn8 -1.700 0.941 -2.713 +1.32 +0.93", "Zn9 -0.034 -1.940 -2.715 +1.32 +0.92", "Ga10 1.704 -2.910 -0.034 +1.93 +0.79", "Ga11 -1.667 2.932 -0.038 +1.93 +0.79", "Zn12 3.386 -0.013 0.063 +1.35 +0.84", "Zn13 1.681 2.948 0.070 +1.34 +0.84", "Zn14 -3.401 -0.035 0.030 +1.33 +0.81", "Zn15 -1.730 -2.933 0.037 +1.33 +0.82", "In16 -1.701 0.968 3.117 +1.95 +0.65"]}, "primitive_cell_Å": ["6.6346 0.0248 0.0275", "-1.6479 2.8543 0.0000", "1.6985 0.9806 8.6074"], "supercell_matrix": [[-2, -3, 1], [0, 3, -1], [-1, -3, -1]], "nearest_image_Å": 13.2}, "run_times": ["r²SCAN relaxation in VASP, with core levels and a triplet's single point (168 atoms): 2,899 s on 16 vCPUs (AMD EPYC).", "r²SCAN relaxation of the perfect cell in VASP, with core levels (168 atoms): 1,183 s on 16 vCPUs (AMD EPYC).", "r²SCAN single point in VASP, and its Bader charges in critic2, 2 runs (168 atoms): 760 to 1,061 s each on 16 vCPUs (AMD EPYC).", "r²SCAN single points without a core hole and with each, in VASP, from a semilocal warm-up, 4 runs (168 atoms): 829 to 5,229 s each on 16 vCPUs (AMD EPYC, Intel Xeon).", "HSE06 single point without a core hole, in VASP, from a semilocal warm-up, 2 runs (168 atoms): 3,777 to 4,839 s each on 16 vCPUs (AMD EPYC).", "HSE06 single point with a core hole, in VASP, from a semilocal warm-up, 9 runs (168 atoms): 2,636 to 3,558 s each on 16 vCPUs (AMD EPYC, Intel Xeon).", "PBEsol single points without a core hole and with each, in VASP, from a semilocal warm-up, 4 runs (168 atoms): 487 to 3,202 s each on 16 vCPUs (AMD EPYC).", "PBEsol single point without a core hole, in VASP, from a semilocal warm-up (168 atoms): 293 s on 16 vCPUs (AMD EPYC)."]}